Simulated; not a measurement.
{"material": "amorphous Ge₆₀Ta₄₀ oxide", "family": "optical oxide films and glasses", "design": {"base": "Ge", "second": "Ta", "second_percent": 40, "third": null, "third_percent": 0, "fourth": null, "fourth_percent": 0}, "nominal_atomic_percent": {"Ge": 18.75, "O": 68.75, "Ta": 12.5}, "method": "One cell of this glass, which learned potentials quenched from the melt and DFT then relaxed. One cell's values scatter about the glass's. Springs kept the hot anions from pairing. So fast a quench leaves more disorder than a real glass has, and the composition may really crystallise or unmix. VASP then calculated the cells in r²SCAN+rVV10 at one k-point, without spin. A cell counts as relaxed if no force is over 0.15 eV/Å. A learned potential proposes how the ions follow a strain or a field, and directions in which it slides are pinned. That can leave one cell's modulus a fifth too high. The moduli are Voigt's averages, an upper bound. Neighbours are counted within 1.32 times the cation's usual distance to its three nearest anions, and their means are over the cations. The mean bond length averages each kind of bond's median. The formation energy is from the elements' crystals and molecules, whose runs had their own cutoff and k-meshes, with no correction. The electrons' responses are plain r²SCAN's. The spectrum is of independent electrons on a finer mesh, with the empty bands raised by HSE06's shift. Tauc's line is fitted where α is 30,000 to 200,000 per cm, and no gap is given where it ends well below the cells' lowest transitions. The index is at 633 nm, from ε∞ in a finite field, with that spectrum's dispersion.", "check_against_measurements": {"summary": "Against measurements on dense films and bulk glasses of oxides and oxynitrides, this method's mean error, and its root-mean-square error in a change, were: density 1% low and 5% (45 cases); Young's modulus 18% low and 21% (29 cases); index 1% high and 3% (34 cases); dielectric constant κ 3% low and 37% (76 cases); Tauc gap 13% low and 23% (31 cases, and 1 with no value). Over amorphous materials of all sorts, they were 1% high and 2% for 50 bond lengths, and 1% high and 13% for 53 coordination numbers. No formation energy or thermal conductivity was compared.", "properties": {"density": {"bar": "met", "least_change_taken_as_resolved": "12%"}, "Young's modulus": {"bar": "missed, with an error in a change of 21% (23% among films), against a bar of 11% and 64% for predicting no change", "least_change_taken_as_resolved": "26%"}, "refractive index": {"bar": "missed, with an error in a change of 4.1% among films, against a bar of 3.5% and 19% for predicting no change", "least_change_taken_as_resolved": "7%"}, "dielectric constant κ": {"bar": "missed, with an error in a change of 37% (45% among films), against a bar of 15% and 90% for predicting no change", "least_change_taken_as_resolved": "57%"}, "Tauc gap": {"bar": "missed, with an error in a change of 23%, against a bar of 9% and 39% for predicting no change", "least_change_taken_as_resolved": "26%"}, "mean bond length": {"bar": "missed, with an error in a change of 2.7% among films, against a bar of 2% and 22% for predicting no change", "least_change_taken_as_resolved": "4%"}, "mean coordination number": {"bar": "missed, with an error in a change of 13% (15% among films), against a bar of 10% and 69% for predicting no change", "least_change_taken_as_resolved": "17%"}}}, "atoms_in_the_cell": {"Ge": 18, "O": 66, "Ta": 12}, "density_g_per_cm3": 5.027, "youngs_modulus_gpa": 61.642, "mean_coordination": 4.667, "mean_bond_length_angstrom": 1.848, "formation_energy_ev_per_atom": -2.249, "static_dielectric_constant": 8.226, "refractive_index": 1.785, "tauc_gap_ev": 5.024, "bulk_modulus_gpa": 35.925, "shear_modulus_gpa": 25.388, "electronic_dielectric_constant": 3.095, "hse06_gap_between_levels_at_gamma_ev": 4.683, "failures": [], "structure_from_the_learned_potential": {"cubic_cell_side_angstrom": 11.477, "positions_angstrom": {"Ge": [[10.831, 9.724, 7.891], [0.979, 1.07, 4.13], [0.78, 8.421, 0.663], [7.261, 7.198, 1.391], [3.06, 9.694, 1.455], [3.642, 7.046, 5.606], [4.494, 9.817, 6.334], [1.499, 8.48, 3.732], [6.337, 11.327, 4.206], [10.902, 7.289, 5.769], [10.405, 2.389, 9.494], [1.701, 2.544, 7.883], [4.265, 2.178, 4.167], [0.676, 4.51, 5.305], [8.277, 10.822, 6.511], [1.787, 11.185, 6.778], [7.973, 6.15, 4.373], [8.476, 2.405, 6.958]], "O": [[8.106, 3.377, 0.168], [0.34, 11.317, 3.033], [4.347, 3.559, 3.078], [6.267, 10.273, 2.871], [9.087, 2.467, 5.332], [9.566, 3.105, 8.141], [5.719, 1.392, 3.643], [6.82, 0.617, 0.775], [9.327, 7.051, 5.078], [0.648, 6.067, 6.097], [2.61, 1.088, 7.512], [5.387, 11.128, 5.66], [8.168, 0.792, 7.518], [10.694, 3.571, 10.729], [4.136, 11.076, 1.365], [4.486, 8.705, 0.84], [2.851, 10.172, 5.858], [4.818, 8.305, 5.488], [7.938, 11.383, 4.897], [9.529, 11.379, 0.965], [3.557, 6.296, 10.306], [9.256, 9.656, 3.356], [11.415, 2.385, 3.725], [8.218, 4.563, 3.68], [4.231, 5.465, 5.132], [0.519, 1.909, 8.991], [8.646, 6.31, 0.818], [1.814, 4.442, 4.003], [7.017, 3.358, 7.025], [1.124, 5.948, 8.793], [10.57, 4.664, 4.663], [1.076, 9.957, 7.787], [2.722, 1.351, 4.028], [0.604, 0.422, 5.707], [4.464, 6.597, 2.672], [5.904, 6.389, 0.574], [5.661, 10.429, 10.535], [1.639, 9.965, 0.402], [9.404, 1.232, 10.48], [3.063, 6.961, 7.252], [2.638, 9.677, 3.198], [4.657, 9.753, 8.039], [2.346, 7.743, 1.332], [10.579, 8.876, 9.522], [6.828, 5.769, 5.661], [10.18, 4.191, 1.854], [0.21, 8.486, 2.434], [2.684, 3.772, 8.64], [2.98, 5.158, 1.291], [6.278, 7.772, 9.361], [4.612, 2.941, 5.72], [7.255, 7.158, 3.149], [7.308, 9.633, 7.309], [0.426, 7.126, 11.053], [4.813, 5.089, 7.845], [0.332, 8.625, 5.033], [10.572, 9.286, 0.462], [2.437, 7.064, 4.261], [10.498, 11.199, 8.92], [9.79, 5.83, 9.923], [8.755, 1.938, 2.518], [1.002, 3.226, 6.427], [10.734, 7.787, 7.474], [7.167, 8.854, 0.871], [9.885, 10.121, 6.479], [8.15, 10.058, 9.989]], "Ta": [[6.329, 9.466, 9.008], [11.1, 6.926, 9.358], [8.371, 1.544, 0.768], [5.637, 4.441, 6.34], [4.059, 6.724, 0.762], [5.865, 10.307, 0.94], [10.476, 10.207, 2.289], [9.465, 4.684, 0.251], [3.048, 5.647, 8.656], [9.658, 3.284, 3.697], [3.361, 5.124, 3.138], [9.765, 10.542, 10.521]]}}, "structure_relaxed_by_dft": {"cubic_cell_side_angstrom": 11.442, "positions_angstrom": {"Ge": [[10.828, 9.72, 7.897], [0.955, 1.047, 4.129], [0.709, 8.349, 0.691], [7.26, 7.199, 1.356], [3.008, 9.649, 1.409], [3.649, 7.023, 5.558], [4.511, 9.766, 6.288], [1.489, 8.498, 3.766], [6.339, 11.305, 4.174], [10.862, 7.279, 5.785], [10.446, 2.351, 9.473], [1.751, 2.526, 7.836], [4.244, 2.16, 4.156], [0.664, 4.499, 5.302], [8.269, 10.784, 6.486], [1.826, 11.135, 6.76], [7.948, 6.163, 4.352], [8.46, 2.395, 6.943]], "O": [[8.114, 3.386, 0.144], [0.271, 11.246, 3.069], [4.315, 3.525, 3.037], [6.237, 10.255, 2.834], [9.087, 2.479, 5.325], [9.571, 3.053, 8.135], [5.717, 1.407, 3.617], [6.767, 0.654, 0.738], [9.266, 7.052, 5.138], [0.634, 6.046, 6.129], [2.683, 1.082, 7.449], [5.369, 11.106, 5.621], [8.094, 0.785, 7.495], [10.727, 3.589, 10.669], [4.077, 11.048, 1.289], [4.481, 8.679, 0.847], [2.846, 10.08, 5.819], [4.848, 8.265, 5.421], [7.942, 11.358, 4.867], [9.42, 11.297, 1.008], [3.581, 6.327, 10.27], [9.155, 9.534, 3.396], [11.38, 2.381, 3.716], [8.184, 4.571, 3.657], [4.198, 5.418, 5.111], [0.6, 1.873, 8.975], [8.665, 6.326, 0.792], [1.809, 4.419, 4.005], [7.018, 3.377, 7.015], [1.139, 5.99, 8.812], [10.547, 4.704, 4.602], [1.114, 9.948, 7.817], [2.705, 1.323, 4.018], [0.612, 0.413, 5.724], [4.451, 6.568, 2.666], [5.915, 6.353, 0.565], [5.632, 10.415, 10.457], [1.548, 9.912, 0.388], [9.486, 1.22, 10.535], [3.042, 6.972, 7.2], [2.617, 9.678, 3.168], [4.647, 9.694, 7.998], [2.331, 7.728, 1.285], [10.632, 8.879, 9.555], [6.785, 5.775, 5.621], [10.161, 4.167, 1.844], [0.19, 8.415, 2.477], [2.697, 3.8, 8.56], [2.956, 5.152, 1.256], [6.279, 7.724, 9.365], [4.6, 2.923, 5.706], [7.257, 7.174, 3.116], [7.292, 9.58, 7.26], [0.264, 7.0, 11.132], [4.824, 5.127, 7.826], [0.329, 8.635, 5.077], [10.466, 9.21, 0.517], [2.416, 7.054, 4.238], [10.444, 11.19, 8.905], [9.688, 5.785, 9.806], [8.697, 1.936, 2.534], [0.983, 3.19, 6.401], [10.697, 7.797, 7.49], [7.143, 8.857, 0.831], [9.886, 10.11, 6.468], [8.128, 10.019, 9.945]], "Ta": [[6.329, 9.415, 8.973], [11.033, 6.899, 9.353], [8.341, 1.55, 0.775], [5.622, 4.439, 6.321], [4.068, 6.71, 0.744], [5.828, 10.31, 0.905], [10.369, 10.12, 2.333], [9.478, 4.684, 0.218], [3.061, 5.673, 8.618], [9.633, 3.292, 3.669], [3.331, 5.095, 3.103], [9.738, 10.495, 10.529]]}}, "run_times": ["melt and quench on the learned potential PET-MAD-S 1.6 (with VASP's single points, to correct its pressure), 6 runs (96 to 99 atoms): 6,059 to 8,557 s each on 4 vCPUs (AMD EPYC, Intel Xeon).", "r²SCAN+rVV10 relaxation in VASP, 6 runs (96 to 99 atoms): 685 to 2,013 s each on 16 vCPUs (AMD EPYC, Intel Xeon).", "r²SCAN response to a field in VASP, 4 runs (96 to 99 atoms): 2,676 to 3,212 s each on 16 vCPUs (AMD EPYC).", "r²SCAN+rVV10 force constants in VASP, 4 runs (96 to 99 atoms): 918 to 1,197 s each on 16 vCPUs (AMD EPYC, Intel Xeon).", "r²SCAN+rVV10 elastic constants in VASP, 6 runs (96 to 99 atoms): 1,663 to 2,878 s each on 16 vCPUs (AMD EPYC, Intel Xeon).", "HSE06 levels in VASP, 4 runs (96 to 99 atoms): 217 to 373 s each on 16 vCPUs (AMD EPYC).", "r²SCAN optical spectrum in VASP, 4 runs (96 to 99 atoms): 687 to 1,211 s each on 16 vCPUs (AMD EPYC).", "r²SCAN response to a field in VASP (again, by damped steps, as the Born charges had missed their sum rule) (96 atoms): 3,639 s on 16 vCPUs (AMD EPYC)."]}